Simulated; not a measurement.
{"formula": "Ba2La2Cu2Fe2O11", "space_group": "P4mm", "property": "plasma frequency and Fermi velocity", "method": {"name": "r²SCAN+U (U = 3 eV on Cu and 2.5 eV on Fe)", "program": "The DFT code and BoltzTraP2 26.3.1", "known_error": "In our tests on 28 metals, its plasma frequencies missed the measured ones by 13% in the median and were mostly too high, most of all in the magnets Fe and FeSn, at 1.7 and 2.6 times the measured."}, "notes": ["BoltzTraP2 interpolated the bands from 224 irreducible k-points. The sums over the Fermi surface are at 300 K, without spin–orbit coupling. The plasma frequency is Drude's, unscreened. All electrons are taken to have one mean free path λ, which isn't calculated. Correlations that make electrons heavier are left out.", "These figures depend on the U, and this method can leave a real Mott insulator metallic.", "These are the figures of the magnetic order that is given, and can change much with that order.", "The remaining notes are on the crystal's structure and ground state.", "r²SCAN+U can choose the wrong magnetic order, or give one to a crystal that really has none."], "caution": "The crystal's structure or ground state is in some doubt; see the notes after the results.", "values": {"plasma_frequency_eV": 1.65, "rms_fermi_velocity_1e5_m_per_s": 4.38, "resistivity_times_mean_free_path_1e-16_ohm_m2": 91.7, "lowest_plasma_frequency_eV": 0.34, "highest_plasma_frequency_eV": 2.01, "resistivity_times_mean_free_path_along_best_axis_1e-16_ohm_m2": 63.8, "resistivity_times_mean_free_path_along_worst_axis_1e-16_ohm_m2": 731, "spin_polarisation_of_current_percent": 100}, "structure": {"cell": {"a": 5.572, "c": 7.833}, "sites": [["Ba", "2c", 0.5, 0, 0], ["La", "2c", 0.5, 0, 0.4923], ["Cu", "1a", 0, 0, 0.754], ["Cu", "1b", 0.5, 0.5, 0.2571], ["Fe", "1a", 0, 0, 0.2489], ["Fe", "1b", 0.5, 0.5, 0.7278], ["O", "1a", 0, 0, 0.0028], ["O", "1a", 0, 0, 0.5066], ["O", "1b", 0.5, 0.5, 0.5015], ["O", "4d", 0.2529, 0.2529, 0.266], ["O", "4d", 0.266, 0.266, 0.7467]], "relaxed_in": "r²SCAN+U (U = 3 eV on Cu and 2.5 eV on Fe)", "starting_structure": "a calculated one from the Alexandria database"}, "ground_state": {"method": "r²SCAN+U", "program": "dft", "energy_above_hull_meV_per_atom": 77, "magnetic_order": "ferrimagnetic"}, "notes_on_the_results": {"notes": ["The plasma frequency is 2.01 eV in the ab plane and 0.34 along c, with a root mean square of 1.65.", "The resistivity times λ is 63.8 × 10⁻¹⁶ Ω m² in the ab plane and 731 along c, with a harmonic mean of 91.7.", "The mean plasma frequency is 1.65 eV for the majority spin and 0.06 eV for the minority spin, which add in squares. In these sums the two spins have 0.07 and 0.00 states per eV and atom. With one relaxation time, the current's spin polarisation is 100%, in favour of the majority spin.", "The remaining notes are on the crystal's structure and ground state.", "The Cu and Fe ions lie on a symmetry axis and, by a rough count from the net moment, may have their d level partly filled, and no run started from a Jahn–Teller distortion that alternates from ion to ion. So r²SCAN+U could have missed a gap that needs such a distortion, or an order of the orbitals or charges.", "The crystal comes out as a metal with its U, which suits insulators: a U favours moments, and an order of charges or orbitals that would open a gap can be missed."]}, "run_times": {"this_property": ["r²SCAN+U single point with band energies, 5 runs (19 atoms, 392 k-points, spin-polarised): from 34 s (bands at 40 k-points) to 2.1 min (bands at 320 k-points) on 16 vCPUs (AMD EPYC), summing to 6.8 min.", "BoltzTraP2, band interpolation and Boltzmann transport, 3 runs (19 atoms, 7 bands): from 2 s (40 irreducible k-points) to 3 s (224 irreducible k-points) on 4 vCPUs (AMD EPYC), summing to 7 s.", "Together these used 1.8 vCPU-hours."]}}